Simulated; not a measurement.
{"formula": "RuAuSb6", "space_group": "C2/m", "property": "Bader charges", "method": {"name": "r²SCAN+rVV10, with Bader's analysis of the density", "program": "our DFT code", "known_error": "In our tests on over 100 crystals, our DFT code's and VASP's mean charges of an element differed by 0.01 e in the median, and by about 0.3 e at most, in perchlorates, where our DFT code's match a calculation with all the electrons."}, "notes": ["A Bader charge is not an oxidation state: in a salt it's usually smaller, and in an alloy it also counts how the atoms share the space.", "Our own script averages the atoms' charges, and gives any maximum of the density on a bond between two like atoms of a non-metal or metalloid to those atoms.", "Electrons between the atoms, as in an electride, count as an atom's unless the density has a maximum there.", "The values leave out spin–orbit coupling."], "structure": {"cell": {"a": 13.314, "b": 9.42, "c": 9.447, "beta": 134.45}, "sites": [["Ru", "4e", 0.25, 0.25, 0], ["Au", "4f", 0.25, 0.25, 0.5], ["Sb", "4i", 0.1436, 0, 0.2948], ["Sb", "4i", 0.1695, 0, 0.0164], ["Sb", "8j", 0.0098, 0.3474, 0.8541], ["Sb", "8j", 0.1516, 0.1569, 0.6622]], "relaxed_in": "r²SCAN+rVV10", "starting_structure": "a calculated one from the Alexandria database"}, "values": {"mean_charges_e": {"Ru": -0.49, "Au": -0.67, "Sb": 0.19}, "mean_basin_volumes_Å3": {"Ru": 19.7, "Au": 24.4, "Sb": 27.5}}, "ground_state": {"method": "r²SCAN+rVV10", "program": "our DFT code", "energy_above_hull_meV_per_atom": 19, "magnetic_order": "none"}, "run_times": {"this_property": ["Our DFT code, r²SCAN+rVV10 single point with Bader charges (16 atoms, 6×6×6 k-mesh): 47 s on 16 vCPUs (Intel Xeon)."]}}